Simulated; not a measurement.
{"material": "amorphous SiO₂ on monolayer WSe₂", "family": "amorphous insulators on monolayer channels", "design": {"channel": "WSe2", "host": "Si", "guest": null, "share": 0.3, "nitrogen": 0}, "what": "one periodic stack of amorphous SiO₂ and monolayer WSe₂, with two interfaces", "formula": "W12H8O96Se24Si46", "method": "A stack is periodic, with one perfect trigonal prismatic sheet of 12 formula units between the two faces of a film of the insulator. The film was melted and quenched alone by the learned potential PET-MAD, with every mass set to 25 u, and four hydrogens on each face, which extra anions balance (two H₂O in an oxide). Restraints kept it within 21 Å, the anions apart, and each hydrogen on an anion near its face. That potential, with D3's dispersion, laid the sheet on the film and set the stack's height. Then r²SCAN+rVV10 relaxed its atoms for up to about eight steps at Γ, and r²SCAN at one other k-point lined up the sheet and the film's middle by the potentials at their atoms. The insulator's edges are medians over 6 cells of the glass alone, which PET-MAD quenched and r²SCAN relaxed. They are from PBE0 with 1/ε∞ of exact exchange, in one snapshot of PET-MAD's zero-point and 300 K vibrations. The sheet is cut from the 2H crystal, as r²SCAN+rVV10 relaxes that. Its edges are the free sheet's in HSE06, each moved as spin–orbit coupling moves r²SCAN's. The code is our DFT code, but for the crystal, the spin–orbit shifts and the glass's ε∞, which are VASP's.", "check_against_measurements": {"summary": "This method failed its check, against 20 barriers for holes by photoemission on MoS₂ and WS₂ of one or more layers. A change of insulator was 1.31 eV off (root mean square), where 0.5 was allowed and predicting no change gives 1.28. The values were 1.0 eV off, and the worst, one each of TiO₂ and ZnO, 2.5 eV. Three changes of channel on silica were 0.95 eV off, against 0.57. Six conduction edges by internal photoemission were from 0.4 eV too low to 1.4 eV too high. These figures are from before hydrogen was tethered to the anions in the melt. The channel's gap, which the barrier for electrons subtracts, is unchecked, as are the density, the permittivity and the bonds.", "properties": {}}, "caveats": ["The barriers rest on the dipoles of the film's faces, which the potential and the assumed amount of hydrogen set, and the standard errors leave that out. The potential feels no long-range field, and nothing keeps a film unpolarised. So a stack's barriers are for the film's middle, between faces whose own can differ by 2 eV. An insulator that is grown on a sheet may meet it quite differently, and its screening of the sheet's gap isn't included.", "A stack has a gap if r²SCAN gives it over 0.3 eV at its one k-point. The others are averaged in, and the mean is unsound if they are the majority.", "By our own rule, a cell is partly crystallised if its cations' strongest Bragg peak is over half a perfect crystal's. Glassy ones have 0.15 to 0.4 of it, and some lie between.", "The hybrid's gaps of these glasses can miss those of real films by about 2 eV either way. Silica's is 9.9 eV against a measured 8.9 (Afanas'ev and Stesmans, 2000).", "The quick quench leaves defects in some films, such as molecules of water, or silicon with under four anions."], "against_photoemission": "In this design's estimate for four sheets, against channels of more than one layer, the insulator's conduction edge over the channel's valence edge is 0.70 eV below one group's measured value.", "this_stack": {"electron_barrier_ev": 1.9, "hole_barrier_ev": 6.167, "r2scan_gap_at_one_k_point_ev": 2.241}, "mean_of_all_stacks": {"electron_barrier_ev": 2.394, "hole_barrier_ev": 5.673, "percent_with_a_gap": 93.75}, "partly_crystallised": false, "strongest_bragg_peak_of_the_cations": 0.182, "closest_pair_across_without_hydrogen": {"atoms": "Se–O", "angstrom": 3.04}, "hydrogens_on_no_anion": 0, "quench_ps": 13.8, "structure_from_learned_potential": {"lattice_angstrom": [[11.424, 0.0, 0.0], [-5.712, 9.894, 0.0], [0.0, 0.0, 27.716]], "sites_fractional": [["W", 0.171, 0.6749, 0.0631], ["Se", 0.8383, 0.3427, 0.0028], ["Se", 0.8385, 0.341, 0.1229], ["W", 0.3388, 0.0084, 0.0627], ["Se", 0.0036, 0.6737, 0.0033], ["Se", 0.0048, 0.6755, 0.1232], ["W", 0.1725, 0.1758, 0.0623], ["Se", 0.8378, 0.8402, 0.0024], ["Se", 0.8398, 0.8424, 0.1218], ["W", 0.3385, 0.509, 0.0637], ["Se", 0.006, 0.1759, 0.002], ["Se", 0.0061, 0.175, 0.1217], ["W", 0.5051, 0.842, 0.0625], ["Se", 0.1724, 0.5088, 0.0032], ["Se", 0.171, 0.5082, 0.1232], ["W", 0.5046, 0.3412, 0.0641], ["Se", 0.1723, 0.0085, 0.0024], ["Se", 0.1717, 0.0088, 0.1221], ["W", 0.6716, 0.6748, 0.0632], ["Se", 0.3406, 0.3443, 0.004], ["Se", 0.3368, 0.3411, 0.1234], ["W", 0.8391, 0.0086, 0.062], ["Se", 0.5048, 0.6742, 0.0031], ["Se", 0.5057, 0.6766, 0.1229], ["W", 0.6717, 0.1754, 0.0626], ["Se", 0.3376, 0.841, 0.0028], ["Se", 0.3387, 0.8416, 0.1228], ["W", 0.8377, 0.508, 0.0635], ["Se", 0.5048, 0.1763, 0.003], ["Se", 0.5051, 0.1737, 0.1233], ["W", 0.0052, 0.8413, 0.0624], ["Se", 0.67, 0.5066, 0.0041], ["Se", 0.6714, 0.5089, 0.1238], ["W", 0.005, 0.3418, 0.0626], ["Se", 0.6718, 0.0088, 0.0024], ["Se", 0.6724, 0.0088, 0.1219], ["Si", 0.7159, 0.0219, 0.7814], ["O", 0.6447, 0.4682, 0.703], ["O", 0.9347, 0.8323, 0.7984], ["Si", 0.9973, 0.5514, 0.4899], ["O", 0.343, 0.2149, 0.2881], ["O", 0.0765, 0.2502, 0.8612], ["Si", 0.3801, 0.6982, 0.5908], ["O", 0.1847, 0.4763, 0.8011], ["O", 0.2061, 0.323, 0.6112], ["O", 0.6381, 0.7895, 0.4766], ["Si", 0.2725, 0.4693, 0.3715], ["Si", 0.7227, 0.5303, 0.481], ["Si", 0.7455, 0.6315, 0.6939], ["Si", 0.5863, 0.9334, 0.6515], ["O", 0.0153, 0.6055, 0.8951], ["Si", 0.09, 0.9252, 0.8147], ["O", 0.513, 0.3326, 0.3602], ["O", 0.0051, 0.3275, 0.5594], ["O", 0.523, 0.8653, 0.7031], ["O", 0.9111, 0.6931, 0.6914], ["O", 0.0403, 0.2427, 0.762], ["Si", 0.229, 0.0845, 0.4599], ["O", 0.59, 0.1725, 0.4722], ["Si", 0.1821, 0.1889, 0.8622], ["O", 0.0009, 0.1042, 0.5746], ["Si", 0.3121, 0.6251, 0.8112], ["O", 0.5548, 0.1778, 0.3021], ["O", 0.3472, 0.064, 0.3605], ["Si", 0.0027, 0.2492, 0.2586], ["O", 0.4384, 0.196, 0.5386], ["O", 0.1785, 0.307, 0.3817], ["O", 0.3973, 0.408, 0.6784], ["O", 0.912, 0.6795, 0.2925], ["O", 0.4312, 0.9182, 0.3185], ["Si", 0.0847, 0.1431, 0.3795], ["Si", 0.0236, 0.8245, 0.6587], ["O", 0.6907, 0.588, 0.3491], ["O", 0.4474, 0.697, 0.54], ["O", 0.9409, 0.2273, 0.3129], ["O", 0.6184, 0.4945, 0.4357], ["O", 0.0147, 0.4236, 0.4753], ["O", 0.8833, 0.1334, 0.2255], ["Si", 0.0483, 0.2509, 0.5992], ["O", 0.1332, 0.0041, 0.2432], ["O", 0.6834, 0.6545, 0.8216], ["Si", 0.7565, 0.9924, 0.2472], ["O", 0.3616, 0.9576, 0.7316], ["O", 0.3945, 0.2028, 0.7188], ["O", 0.1589, 0.8425, 0.3199], ["O", 0.7963, 0.3404, 0.6386], ["O", 0.8514, 0.5137, 0.4671], ["O", 0.4384, 0.6065, 0.8243], ["O", 0.0332, 0.5542, 0.3302], ["Si", 0.5572, 0.4794, 0.3822], ["O", 0.6341, 0.024, 0.2569], ["Si", 0.4803, 0.3732, 0.7175], ["O", 0.2706, 0.8043, 0.3911], ["O", 0.6821, 0.1881, 0.5623], ["O", 0.7425, 0.8056, 0.5649], ["O", 0.4503, 0.4187, 0.583], ["O", 0.9913, 0.5749, 0.5478], ["O", 0.1459, 0.8257, 0.8344], ["O", 0.1915, 0.0171, 0.7731], ["O", 0.0436, 0.5198, 0.6414], ["Si", 0.0805, 0.6287, 0.5973], ["Si", 0.5148, 0.8057, 0.4971], ["O", 0.1258, 0.0629, 0.4175], ["O", 0.935, 0.8863, 0.6351], ["O", 0.1397, 0.24, 0.2532], ["O", 0.7307, 0.7271, 0.7345], ["Si", 0.0238, 0.0793, 0.5183], ["O", 0.5673, 0.2914, 0.615], ["Si", 0.7756, 0.8247, 0.6215], ["O", 0.266, 0.6865, 0.8568], ["O", 0.7697, 0.5819, 0.902], ["O", 0.9222, 0.087, 0.3865], ["O", 0.2528, 0.273, 0.8114], ["O", 0.3728, 0.2317, 0.4538], ["O", 0.6094, 0.0857, 0.6491], ["O", 0.7867, 0.0752, 0.7273], ["Si", 0.2795, 0.0385, 0.7245], ["Si", 0.4448, 0.1569, 0.4831], ["O", 0.0475, 0.4055, 0.2487], ["O", 0.5777, 0.9604, 0.5151], ["Si", 0.5264, 0.5301, 0.8188], ["O", 0.3388, 0.7285, 0.7675], ["O", 0.2365, 0.5036, 0.3171], ["O", 0.8946, 0.9524, 0.4951], ["O", 0.1595, 0.9516, 0.6841], ["O", 0.4033, 0.5117, 0.2211], ["O", 0.1002, 0.0252, 0.8577], ["O", 0.6793, 0.6483, 0.2543], ["O", 0.7499, 0.908, 0.8006], ["Si", 0.6658, 0.1217, 0.51], ["O", 0.2411, 0.559, 0.4086], ["Si", 0.4388, 0.199, 0.3278], ["Si", 0.1809, 0.1351, 0.2773], ["O", 0.7185, 0.9203, 0.641], ["O", 0.2316, 0.6737, 0.5807], ["Si", 0.3598, 0.4334, 0.6247], ["Si", 0.0605, 0.6919, 0.3007], ["Si", 0.9361, 0.372, 0.662], ["Si", 0.3029, 0.9074, 0.3483], ["Si", 0.1369, 0.3178, 0.8072], ["Si", 0.1225, 0.5245, 0.2889], ["O", 0.3774, 0.5826, 0.6248], ["O", 0.5138, 0.4416, 0.8665], ["Si", 0.5263, 0.3399, 0.5657], ["Si", 0.9709, 0.2862, 0.5027], ["O", 0.8075, 0.1784, 0.8025], ["O", 0.1464, 0.6616, 0.2589], ["O", 0.8032, 0.9666, 0.3008], ["O", 0.6908, 0.0781, 0.3495], ["Si", 0.135, 0.7013, 0.8641], ["Si", 0.7582, 0.6412, 0.2977], ["O", 0.4685, 0.8465, 0.6132], ["Si", 0.7663, 0.8085, 0.5078], ["O", 0.4851, 0.4407, 0.77], ["Si", 0.4405, 0.8801, 0.7471], ["O", 0.7928, 0.6886, 0.4932], ["O", 0.4014, 0.7725, 0.4578], ["Si", 0.5779, 0.0489, 0.3071], ["O", 0.816, 0.1745, 0.4907], ["Si", 0.2575, 0.698, 0.4315], ["O", 0.0744, 0.758, 0.6182], ["O", 0.644, 0.4385, 0.5278], ["O", 0.1302, 0.6739, 0.4646], ["O", 0.0568, 0.2146, 0.4875], ["Si", 0.7772, 0.7852, 0.7881], ["O", 0.2909, 0.2294, 0.9045], ["Si", 0.8934, 0.2246, 0.7505], ["Si", 0.8358, 0.0868, 0.3404], ["O", 0.6981, 0.6722, 0.6444], ["O", 0.1004, 0.0871, 0.3276], ["O", 0.432, 0.5083, 0.3758], ["Si", 0.6595, 0.2203, 0.6169], ["O", 0.316, 0.0059, 0.4688], ["O", 0.9163, 0.3558, 0.7206], ["O", 0.7144, 0.8666, 0.2126], ["O", 0.9731, 0.255, 0.648], ["O", 0.5559, 0.9666, 0.7876], ["O", 0.1529, 0.0618, 0.5111], ["H", 0.1517, 0.017, 0.209], ["H", 0.7014, 0.7809, 0.2272], ["H", 0.3424, 0.4412, 0.2425], ["H", 0.4915, 0.5526, 0.2362], ["H", 0.7797, 0.6435, 0.8764], ["H", 0.6017, 0.4749, 0.8831], ["H", 0.854, 0.5786, 0.9013], ["H", 0.377, 0.3103, 0.896]]}, "structure_after_r2scan": {"lattice_angstrom": [[11.424, 0.0, 0.0], [-5.712, 9.894, 0.0], [0.0, 0.0, 27.716]], "sites_fractional": [["W", 0.2254, 0.7131, 0.0621], ["Se", 0.8917, 0.3804, 0.0015], ["Se", 0.8922, 0.3799, 0.1224], ["W", 0.3927, 0.0465, 0.0622], ["Se", 0.0592, 0.7137, 0.0019], ["Se", 0.059, 0.7133, 0.1225], ["W", 0.2258, 0.214, 0.0618], ["Se", 0.8919, 0.8797, 0.0018], ["Se", 0.8932, 0.8804, 0.1224], ["W", 0.3915, 0.5464, 0.0621], ["Se", 0.0585, 0.2132, 0.0018], ["Se", 0.0592, 0.2141, 0.122], ["W", 0.5581, 0.8791, 0.0619], ["Se", 0.2252, 0.5466, 0.0015], ["Se", 0.225, 0.5462, 0.1224], ["W", 0.5592, 0.3802, 0.0625], ["Se", 0.2257, 0.0464, 0.002], ["Se", 0.2256, 0.0471, 0.122], ["W", 0.7253, 0.7138, 0.0625], ["Se", 0.3936, 0.3809, 0.0023], ["Se", 0.3918, 0.3802, 0.1225], ["W", 0.8923, 0.0466, 0.0621], ["Se", 0.5588, 0.7128, 0.0017], ["Se", 0.5567, 0.7118, 0.1222], ["W", 0.7255, 0.214, 0.0619], ["Se", 0.3918, 0.8799, 0.0018], ["Se", 0.3921, 0.8793, 0.1225], ["W", 0.8924, 0.5468, 0.0622], ["Se", 0.5586, 0.2138, 0.0019], ["Se", 0.5591, 0.2133, 0.1226], ["W", 0.0587, 0.8797, 0.0621], ["Se", 0.7256, 0.5475, 0.0025], ["Se", 0.7259, 0.5471, 0.1228], ["W", 0.0584, 0.3803, 0.0618], ["Se", 0.7254, 0.0466, 0.0018], ["Se", 0.7245, 0.0465, 0.1216], ["Si", 0.6935, 0.0089, 0.7822], ["O", 0.6252, 0.4564, 0.7073], ["O", 0.9117, 0.8212, 0.803], ["Si", 0.0013, 0.549, 0.4924], ["O", 0.3405, 0.2119, 0.2914], ["O", 0.0419, 0.2467, 0.8594], ["Si", 0.3802, 0.7041, 0.5885], ["O", 0.1588, 0.4707, 0.7985], ["O", 0.2062, 0.3476, 0.6063], ["O", 0.6307, 0.7781, 0.4781], ["Si", 0.2671, 0.4561, 0.3716], ["Si", 0.7246, 0.5286, 0.4817], ["Si", 0.7265, 0.6197, 0.6982], ["Si", 0.5762, 0.9303, 0.6513], ["O", 0.977, 0.5748, 0.8878], ["Si", 0.0661, 0.9198, 0.8201], ["O", 0.5094, 0.3186, 0.3645], ["O", 0.9796, 0.3074, 0.5614], ["O", 0.4908, 0.8558, 0.6992], ["O", 0.8922, 0.6817, 0.6943], ["O", 0.0157, 0.2354, 0.7604], ["Si", 0.2173, 0.073, 0.4597], ["O", 0.5822, 0.1742, 0.4702], ["Si", 0.1489, 0.1882, 0.8645], ["O", 0.0141, 0.1059, 0.5798], ["Si", 0.2852, 0.6184, 0.8111], ["O", 0.548, 0.1668, 0.3032], ["O", 0.3393, 0.0514, 0.3614], ["Si", 0.0003, 0.2425, 0.2584], ["O", 0.4314, 0.1944, 0.5376], ["O", 0.1735, 0.2938, 0.3821], ["O", 0.3855, 0.4031, 0.6759], ["O", 0.9051, 0.6642, 0.2912], ["O", 0.4251, 0.9072, 0.3193], ["Si", 0.0769, 0.1304, 0.3784], ["Si", 0.0037, 0.8136, 0.6618], ["O", 0.6826, 0.5724, 0.3471], ["O", 0.4186, 0.6936, 0.5335], ["O", 0.9373, 0.2194, 0.3129], ["O", 0.6216, 0.4927, 0.4361], ["O", 0.0126, 0.4175, 0.4783], ["O", 0.8819, 0.1272, 0.2254], ["Si", 0.0465, 0.2523, 0.6007], ["O", 0.1405, 0.0035, 0.2423], ["O", 0.6548, 0.6422, 0.8245], ["Si", 0.7542, 0.9859, 0.2461], ["O", 0.3403, 0.9536, 0.7333], ["O", 0.3671, 0.1963, 0.7213], ["O", 0.152, 0.8346, 0.3173], ["O", 0.7969, 0.3329, 0.631], ["O", 0.858, 0.5186, 0.469], ["O", 0.4106, 0.5994, 0.8253], ["O", 0.0316, 0.5462, 0.3293], ["Si", 0.5546, 0.4694, 0.3826], ["O", 0.6306, 0.016, 0.257], ["Si", 0.4579, 0.3667, 0.719], ["O", 0.2497, 0.7858, 0.3887], ["O", 0.6639, 0.1689, 0.5602], ["O", 0.7123, 0.7846, 0.5685], ["O", 0.4492, 0.4174, 0.5816], ["O", 0.9949, 0.5723, 0.5503], ["O", 0.1219, 0.8251, 0.8433], ["O", 0.1674, 0.0061, 0.777], ["O", 0.0353, 0.5158, 0.6453], ["Si", 0.0748, 0.6258, 0.6016], ["Si", 0.5054, 0.7995, 0.4916], ["O", 0.1127, 0.0475, 0.4176], ["O", 0.914, 0.8701, 0.6355], ["O", 0.1385, 0.2349, 0.2545], ["O", 0.7139, 0.7178, 0.7379], ["Si", 0.0193, 0.0722, 0.5229], ["O", 0.5636, 0.2864, 0.6139], ["Si", 0.7536, 0.8083, 0.6247], ["O", 0.2388, 0.6808, 0.8554], ["O", 0.7107, 0.4671, 0.8877], ["O", 0.9154, 0.0767, 0.386], ["O", 0.2238, 0.2672, 0.813], ["O", 0.3574, 0.2235, 0.4538], ["O", 0.6065, 0.0853, 0.6501], ["O", 0.7634, 0.0593, 0.7277], ["Si", 0.2547, 0.0313, 0.7282], ["Si", 0.4354, 0.1537, 0.482], ["O", 0.0457, 0.3986, 0.2487], ["O", 0.5669, 0.9548, 0.5074], ["Si", 0.497, 0.5213, 0.8203], ["O", 0.3144, 0.7199, 0.766], ["O", 0.2324, 0.493, 0.3182], ["O", 0.8806, 0.9462, 0.505], ["O", 0.1347, 0.9429, 0.6877], ["O", 0.3839, 0.5402, 0.2263], ["O", 0.0713, 0.0248, 0.8599], ["O", 0.6722, 0.639, 0.2534], ["O", 0.7285, 0.8978, 0.8029], ["Si", 0.6552, 0.1159, 0.5062], ["O", 0.2319, 0.5429, 0.4092], ["Si", 0.4341, 0.1889, 0.3299], ["Si", 0.18, 0.1298, 0.2775], ["O", 0.7058, 0.9096, 0.6458], ["O", 0.2297, 0.6777, 0.5899], ["Si", 0.3618, 0.4413, 0.6222], ["Si", 0.0558, 0.6818, 0.299], ["Si", 0.9263, 0.3644, 0.6621], ["Si", 0.2937, 0.8955, 0.3469], ["Si", 0.1092, 0.3125, 0.8064], ["Si", 0.1231, 0.5175, 0.2884], ["O", 0.3969, 0.5968, 0.6215], ["O", 0.4735, 0.4232, 0.8655], ["Si", 0.5235, 0.3368, 0.5649], ["Si", 0.9597, 0.2758, 0.5037], ["O", 0.7814, 0.167, 0.8017], ["O", 0.1476, 0.655, 0.2587], ["O", 0.7993, 0.9595, 0.3001], ["O", 0.6848, 0.0679, 0.3496], ["Si", 0.1039, 0.6877, 0.865], ["Si", 0.7513, 0.6273, 0.2957], ["O", 0.4786, 0.8563, 0.6061], ["Si", 0.7534, 0.7981, 0.5124], ["O", 0.4565, 0.4394, 0.7692], ["Si", 0.4161, 0.8709, 0.746], ["O", 0.7893, 0.6848, 0.4972], ["O", 0.4074, 0.7681, 0.4469], ["Si", 0.572, 0.0381, 0.307], ["O", 0.8064, 0.1711, 0.4877], ["Si", 0.2532, 0.6865, 0.4287], ["O", 0.0593, 0.7501, 0.6217], ["O", 0.6447, 0.4324, 0.5276], ["O", 0.1384, 0.6677, 0.4678], ["O", 0.0471, 0.204, 0.491], ["Si", 0.7543, 0.7727, 0.7925], ["O", 0.2504, 0.2349, 0.909], ["Si", 0.8665, 0.2112, 0.7499], ["Si", 0.8302, 0.0783, 0.3395], ["O", 0.6775, 0.6574, 0.6484], ["O", 0.0944, 0.0748, 0.3269], ["O", 0.4268, 0.4953, 0.3772], ["Si", 0.6534, 0.2127, 0.6143], ["O", 0.3097, 0.0003, 0.4688], ["O", 0.8837, 0.3393, 0.719], ["O", 0.7159, 0.8622, 0.2112], ["O", 0.9767, 0.2555, 0.6511], ["O", 0.5334, 0.9524, 0.7859], ["O", 0.1412, 0.0463, 0.5112], ["H", 0.1645, 0.0189, 0.2085], ["H", 0.6993, 0.7749, 0.225], ["H", 0.3344, 0.4437, 0.2309], ["H", 0.4753, 0.5675, 0.2364], ["H", 0.7498, 0.5637, 0.8883], ["H", 0.5566, 0.4219, 0.8756], ["H", 0.7919, 0.4594, 0.8873], ["H", 0.3385, 0.3133, 0.9008]]}, "definitions": "The barrier for holes is the channel's valence edge less the insulator's, and that for electrons is the insulator's conduction edge less the channel's. By our own rule, the glass's valence edge passes over one filled level for every 20 anions, which in oxides usually puts it 0.2 to 0.7 eV under the highest, and with nitrogen can put it further. Its conduction edge passes over up to as many empty levels that are spread over fewer than ten atoms.", "run_times": ["r²SCAN and HSE06 on the channel in our DFT code, 2 runs (3 to 12 atoms): 24 to 45 s each on 16 vCPUs (AMD EPYC, Intel Xeon).", "melt, quench and vibrations of the glass with PET-MAD, 6 runs (117 atoms): 2,438 to 2,602 s each on 4 vCPUs (AMD EPYC).", "r²SCAN relaxation of the glass in our DFT code, 6 runs (117 atoms): 114 to 294 s each on 16 vCPUs (AMD EPYC, Intel Xeon).", "levels of the glass in our DFT code, once with HSE06 and twice with dielectric-dependent PBE0, 6 runs (117 atoms): 205 to 374 s each on 16 vCPUs (AMD EPYC, Intel Xeon).", "melt and quench of the film with PET-MAD, 16 runs (150 atoms): 1,723 to 2,804 s each on 4 vCPUs (AMD EPYC).", "relaxation of the sheet on the film with PET-MAD and D3, 16 runs (186 atoms): 330 to 785 s each on 4 vCPUs (AMD EPYC).", "r²SCAN+rVV10 relaxation of the stack in our DFT code, 16 runs (186 atoms): 70 to 357 s each on 16 vCPUs (AMD EPYC, Intel Xeon)."]}